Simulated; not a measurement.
{"formula": "Co3FeS4", "space_group": "P-43m", "property": "surface energy and work function", "of": {"face": "(1 1 0)", "termination": "half a plane of Co2S2, with CoFeS2 at 1.88 Å beneath it as cut"}, "method": {"name": "r²SCAN on a slab", "program": "dft", "known_error": "In our r²SCAN tests on four faces of Fe and Ni, work functions were 0.25 to 1.0 eV too low, and Fe's mean surface energy matched measurement; other magnets' are untested."}, "notes": ["The slab was started in the crystal's magnetic order, and no other was tried at the face.", "The surface stress is rough: in our test on one face of a metal, it went from 0.8 to 1.9 N/m with the mesh and the thickness.", "The moments are sizes, for each element's outermost atoms, however deep those lie. Each is within a sphere whose radius is about 0.4 of its atom's shortest bond, so a change in that bond at the face changes the value by that alone.", "The cut leaves half of one plane on each side, and a face that ends in a whole plane can have very different values.", "The cut breaks 15.4 Co–S (2.26 Å), 5.1 Co–Fe (2.63 Å) and 5.1 Fe–S (2.23 Å) bonds per nm², for the two new faces together.", "The slab is bare and stoichiometric. A learned potential (PET-OMat) chose its cut and starting positions, from which r²SCAN relaxed it. A reconstruction may have been missed, and no other thickness was tried.", "The remaining notes are on the crystal's structure and ground state.", "Without a U, r²SCAN can turn an insulating sulfide or selenide with moments into a metal, as r²SCAN did GaV₄S₈ in our tests, though most such metals had no gap in HSE06 either.", "r²SCAN can give a metal moments that are too large, or that the real one lacks, and can choose the wrong order."], "caution": "Some of these results are doubtful; see the notes after them.", "structure": {"cell": {"a": 5.256}, "sites": [["Co", "3c", 0, 0.5, 0.5], ["Fe", "1b", 0.5, 0.5, 0.5], ["S", "4e", 0.2546, 0.2546, 0.2546]], "relaxed_in": "r²SCAN", "starting_structure": "a calculated one from the Alexandria database", "slab": {"atoms": 24, "thickness_A": 11.2, "surface_cell": {"a": 5.26, "b": 7.43, "gamma": 90.0}}}, "values": {"surface_energy_J_per_m2": 0.62, "work_function_eV": 5.49, "tensile_surface_stress_averaged_over_directions_N_per_m": -0.4, "outer_atoms_move_out_from_slab_middle_A": {"Co": -1.98, "S": -0.25}, "moment_within_spheres_of_topmost_atoms_μB": {"Co": 2.02, "Fe": 2.97}, "their_moment_within_spheres_in_the_crystal_μB": {"Co": 1.84, "Fe": 2.89}}, "ground_state": {"method": "r²SCAN", "program": "dft", "energy_above_hull_meV_per_atom": 77, "magnetic_order": "ferrimagnetic"}, "notes_on_the_results": {"notes": ["Relaxing forms new Fe–S bonds of 2.17 Å in place of severed ones.", "It moves S atoms by up to 2.9 Å, so the values are of a face that has rearranged, and may no longer end as it was cut."]}, "run_times": {"this_property": ["The learned potential PET-OMat, first guess at the structure, which DFT may not use (8 atoms): 8 s on 4 vCPUs (Intel Xeon).", "The learned potential PET-OMat, screening and relaxations of candidate slabs, 3 runs (at most 96 atoms): from 34 s (1 face) to 3.9 min (8 faces) on 16 vCPUs (Intel Xeon), summing to 5.9 min.", "r²SCAN relaxation in a fixed cell, 3 runs (spin-polarised, cell with vacuum): from 2.4 min (24 atoms, 35 k-points, 7 steps) to 2.7 min (32 atoms, 25 k-points, 9 steps) on 16 vCPUs (AMD EPYC), summing to 7.6 min.", "r²SCAN single point, 4 runs (spin-polarised): from 40 s (16 atoms, 858 k-points) to 4.0 min (32 atoms, 64 k-points, cell with vacuum) on 16 vCPUs (AMD EPYC), summing to 10 min.", "r²SCAN single point, 2 runs (8 atoms, spin-polarised): 3.7 min (1,584 k-points) and 4.0 min (1,408 k-points) on 4 vCPUs (Intel Xeon).", "Together these used 6.8 vCPU-hours.", "These runs were for 3 cuts of its faces together."]}}